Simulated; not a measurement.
{"formula": "PtSeS", "space_group": "R-3m", "property": "one free layer's structure and bands, and the energy to peel it off the crystal", "method": {"name": "r²SCAN+rVV10", "program": "dft", "known_error": "In our tests its exfoliation energies lay within the wide scatter of measurements for three crystals and 35% under the one measurement for a fourth, the gaps of 11 monolayers were on average a fifth narrower than tunnelling spectra give on a substrate (which itself narrows them), and the ionisation energies of three dichalcogenides were within 0.15 eV of the usual values on a substrate, so that with the narrow gaps their affinities came out 0.4 to 0.6 eV too large, while wide-gap BN's ionisation energy was 1.5 eV too small."}, "notes": ["The layer is polar, so its ionisation energies and affinities are for its lower face and then its upper one, by the heights in its structure.", "The layer's values leave out spin–orbit coupling, which can narrow a gap by several tenths of an eV, and move its edges, where they have Pt states.", "The shortest contact between the crystal's layers is S–S.", "The layer was relaxed with about 14 Å of vacuum between its images, keeping its symmetry, and wasn't tested for distortions or unstable vibrations. Its cell is converged to about 0.3% by its stress, with any steps made between relaxations in fixed cells.", "The space group and the ground state are the bulk crystal's, as are the sizes of the errors in the later notes, though their warnings about the method hold for the layer too."], "caution": "Some of these results are doubtful; see the notes after them.", "values": {"exfoliation_energy_meV_per_Å2": 22.1, "exfoliation_energy_meV_per_atom": 84, "exfoliation_energy_from_a_better_stacking_meV_per_Å2": 22.2, "layer_band_gap_eV": 1.78, "layer_gap_is_direct": false, "layer_least_direct_gap_eV": 1.91, "layer_valence_top_at": "a point 0.4 of the way from Γ to K", "layer_conduction_bottom_at": "a point 0.5 of the way from Γ to M", "layer_ionisation_energy_eV": [6.67, 5.93], "layer_electron_affinity_eV": [4.89, 4.15], "layer_step_in_vacuum_level_eV": 0.74, "layer_magnetic_order": "none", "layer_thickness_between_outermost_nuclei_Å": 2.58, "layer_strain_when_freed_percent": -0.6, "layer_spacing_in_the_crystal_Å": 5.37, "shortest_contact_between_layers_Å": 3.25}, "structure": {"free_layer": {"layer_group_in_its_standard_setting": "p3m1", "cell": {"a": 3.603, "b": 3.603, "gamma": 120.0}, "columns": ["element", "x", "y", "height_Å"], "atoms": [["Pt", 0.0, 0.0, -0.063], ["Se", 0.6667, 0.3333, 1.288], ["S", 0.3333, 0.6667, -1.288]], "relaxed_in": "r²SCAN+rVV10"}, "bulk_crystal": {"cell": {"a": 3.624, "c": 32.234}, "sites": [["Pt", "6c", 0, 0, 0.0759], ["Se", "6c", 0, 0, 0.2156], ["S", "6c", 0, 0, 0.372]], "relaxed_in": "r²SCAN+rVV10", "starting_structure": "a calculated one from the Open Quantum Materials Database"}}, "ground_state": {"method": "r²SCAN+rVV10", "program": "dft", "energy_above_hull_meV_per_atom": 18, "magnetic_order": "none"}, "notes_on_the_results": {"notes": ["By an estimate from runs of rigid layers, the crystal would gain 0.2 meV/Å² by sliding its layers to another stacking.", "Where the edges lie is less sure than the gap, since other valleys may come close.", "The layer's gap in HSE06 isn't given, since that is set up only for a layer with a gap of its own whose two faces' vacuum levels differ by under 0.5 eV.", "In the DFT code's r²SCAN+rVV10, with no dipole correction, the layer's gap is 1.64 eV with spin–orbit coupling and 1.79 eV without. Without the dipole correction, the field of the layer's images can move both these results, so neither can be set against the 1.78 eV that it has with that correction.", "The gap with spin–orbit coupling isn't given as a value, since its run lacks a dipole correction.", "The remaining notes are on the crystal's structure and ground state.", "Another structure of this formula, one from the Materials Project in space group P3m1, lies 7 meV per atom below the crystal.", "In r²SCAN+rVV10, a gap as narrow as this crystal's is often half the real one, or less."]}, "run_times": {"this_property": ["r²SCAN+rVV10 single point, 10 runs: from 4 s (3 atoms, 49 k-points, cell with vacuum) to 14 s (6 atoms, 324 k-points) on 4 vCPUs (AMD EPYC), summing to 99 s.", "r²SCAN+rVV10 single point, 2 runs (6 atoms, 324 k-points): 9 s each on 16 vCPUs (AMD EPYC).", "r²SCAN+rVV10 relaxation in a fixed cell, 3 runs (3 atoms, 81 k-points, cell with vacuum, 4 steps): 8 to 9 s each on 4 vCPUs (AMD EPYC), summing to 26 s.", "r²SCAN+rVV10 single point with band energies, 8 runs (3 atoms, 49 k-points, cell with vacuum): from 6 s (bands at 40 k-points) to 10 s (bands at 50 k-points) on 4 vCPUs (AMD EPYC), summing to 63 s.", "r²SCAN+rVV10+SOC single point with band energies (3 atoms, 36 k-points, bands at 14 k-points, cell with vacuum): 15 s on 4 vCPUs (AMD EPYC).", "r²SCAN+rVV10+SOC single point with band energies (3 atoms, 36 k-points, with a search for the band edges over many further k-points, cell with vacuum): 6 s on 16 vCPUs (AMD EPYC).", "Together these used 20 vCPU-minutes."]}}